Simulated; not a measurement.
{"material": "amorphous SiO₂/largely crystalline HfO₂ with an oxide layer of 75% Sr and 25% In", "family": "dipole layers between amorphous silica and largely crystalline hafnia", "design": {"dopant": "Sr", "codopant": "In", "share": 25}, "added_cations_1e14_per_cm2": {"In": 1.81, "Sr": 5.44}, "method": "Learned potentials made this structure. NEP89 quenched the two films, and PET-MAD relaxed them, and then, with every mass set to 25 u, melted the middle of the stack at 5000 K, held it at 3200 K for 4.5 ps, cooled it to 1400 K in 9 ps and then to 100 K, and relaxed it. r²SCAN at 500 eV (PAW, Γ point, dipole correction) then relaxed it for up to 12 steps, towards 0.12 eV/Å. Atoms tagged 0 stayed where the potentials put them, and those tagged 2 moved as one body. The undoped stacks' and crystalline oxides' values were calculated beforehand in the DFT code, with the same PAW files. A threshold shift is the vacuum step of a blank, which is the same stack with a layer of HfO₂, less this stack's.", "check_against_measurements": "This method missed its check: for six elements, differences between mean shifts were 0.32 V off, where 0.25 was allowed and predicting no change gives 0.44. That supports a large change's direction, and not its size. The other quantities are unchecked. No measured shift was compared for In. Measured with Sr alone, in other stacks: the most negative of five caps of unknown dose (Kirsch et al., Applied Physics Letters, 2008), whose shifts were 0.25 to 0.6 V in size (Sivasubramani et al., VLSI Symposium 2007).", "limits": "There is no silicon channel, gate metal or fixed charge, and the layer was put at the interface by hand. The potentials have no explicit long-range electrostatics. PET-MAD's energies favour large dipoles more than r²SCAN's do, so it probably exaggerates differences between layers. The slab's free faces can set its gap. The melt's height is fixed by an assumed volume for each oxide, which the added thickness mostly repeats.", "note": "This is one small glass. Its step scatters from glass to glass by 0.6 to 1.2 V, depending on the layer, so only the mean of many is a prediction. A state's shares are as the DFT code divides it among the atoms, and another division would give other shares.", "zero_of_the_shifts": "The blank only adds HfO₂ to HfO₂, which should shift nothing, yet its vacuum step lies 0.26 ± 0.05 V from that of the stack with no layer, for an unknown cause. So the zero of these shifts is unsure by about that much, and those from the blank were mostly more negative than the measured ones.", "threshold_shift_of_all_cells_V": {"mean": -1.067, "standard_error": 0.08, "cells": 127, "mean_from_the_stack_with_no_layer": -0.805}, "r2SCAN": {"vacuum_step_hafnia_less_silica_eV": -0.093, "slab_gap_eV": 3.309, "highest_filled_state_shares": {"O": 0.95, "Si": 0.02, "Hf": 0.02, "Sr": 0.01, "In": 0.0}, "lowest_empty_state_shares": {"O": 0.6, "Si": 0.08, "Hf": 0.01, "Sr": 0.07, "In": 0.25}, "threshold_shift_V": -1.456, "largest_force_left_eV_per_angstrom": 0.082, "dopants": {"In": {"effective_coordination_number": 4.52, "oxygen_bond_angstrom": 2.106, "share_of_its_oxygens_on_Si": 0.44, "share_of_its_oxygens_on_Hf": 0.44}, "Sr": {"effective_coordination_number": 4.85, "oxygen_bond_angstrom": 2.527, "share_of_its_oxygens_on_Si": 0.44, "share_of_its_oxygens_on_Hf": 0.52}}, "Si_O_Si_bridges": 43, "oxygens_on_one_Si": 10, "O_O_bonds": 0}, "structure_from_the_learned_potentials": {"cell_angstrom": [10.5, 10.5, 29.0], "elements": "O O Si O O O O O O O Si O O O Si Si O O Si Si O O Si Si O O Si O Si Si O Si Si Si Si Si O Si Si O Si O Si O O O O O Si O O O O O O Si O O O O O O O Si O O Si O O O O O Hf O O Hf O O O O O Hf Hf Hf O Hf O O O O Hf O O O Hf O O Hf Hf O O O O O O O Hf O O O Hf Hf Hf O O O O O O O O Hf O O O Hf Hf Hf O Hf O Hf O O Hf O O O O Hf Hf Hf O O O Sr Sr O Sr Sr O O O O O Sr O In In O Sr", "tags": "01011101001011010000100101111100011100000000010100001111011111011111100021121221221111222221221111221121121221112112212122112112122221121122122111111111111111111", "positions_angstrom": [[8.918, 8.432, 8.325], [4.604, 8.234, 12.069], [9.775, 1.052, 7.091], [0.506, 8.631, 9.946], [10.096, 6.209, 9.464], [4.943, 10.391, 13.646], [4.837, 8.443, 7.923], [2.538, 7.223, 10.892], [6.283, 1.078, 8.539], [0.777, 1.049, 6.504], [8.269, 9.331, 11.59], [5.702, 6.305, 5.494], [0.758, 9.045, 14.593], [5.039, 6.684, 9.946], [7.134, 6.383, 6.367], [0.496, 9.828, 13.187], [3.78, 4.45, 5.239], [2.109, 9.531, 5.379], [1.842, 8.138, 6.22], [5.511, 2.351, 7.893], [9.548, 9.602, 12.522], [2.535, 3.349, 7.193], [4.111, 5.93, 5.89], [9.744, 4.702, 9.929], [6.579, 3.515, 7.67], [6.989, 9.151, 12.55], [0.382, 1.891, 9.684], [4.336, 5.58, 12.101], [1.941, 8.729, 10.683], [9.672, 7.781, 9.608], [4.159, 5.885, 7.514], [8.142, 3.76, 7.392], [2.794, 3.078, 8.762], [0.275, 9.841, 16.042], [4.08, 6.927, 11.296], [0.26, 2.196, 12.648], [8.94, 2.442, 6.792], [2.239, 0.499, 6.077], [9.228, 8.556, 6.734], [8.087, 7.658, 5.965], [5.133, 6.892, 8.357], [8.111, 5.044, 6.367], [3.501, 2.99, 5.928], [4.367, 2.756, 8.962], [4.866, 2.257, 6.419], [0.044, 1.474, 11.193], [2.849, 6.98, 5.571], [9.097, 4.785, 11.431], [3.508, 9.333, 8.252], [3.264, 0.193, 7.358], [6.653, 6.576, 7.909], [2.259, 8.384, 7.789], [8.582, 7.927, 10.804], [0.297, 3.525, 9.733], [0.624, 0.91, 13.56], [5.418, 9.606, 12.351], [0.204, 7.961, 6.277], [2.72, 4.207, 9.932], [6.685, 2.376, 10.909], [4.941, 2.74, 19.441], [5.416, 0.07, 11.002], [1.28, 0.594, 16.171], [8.663, 4.085, 8.903], [6.581, 0.934, 10.21], [3.092, 9.53, 9.82], [1.339, 3.352, 12.708], [9.051, 4.507, 13.106], [1.921, 1.754, 9.209], [9.352, 2.869, 13.223], [9.102, 10.183, 6.482], [2.8, 1.732, 5.146], [9.939, 0.973, 8.711], [10.364, 8.001, 23.427], [1.475, 0.165, 20.234], [4.895, 0.216, 20.206], [6.863, 2.753, 23.43], [1.815, 5.346, 20.068], [1.616, 4.046, 23.801], [3.364, 1.278, 22.04], [3.402, 4.955, 17.922], [10.362, 9.253, 21.844], [3.364, 2.752, 23.428], [0.131, 1.885, 19.823], [8.779, 4.858, 18.518], [5.641, 4.61, 16.526], [10.091, 6.189, 15.858], [8.614, 1.608, 23.854], [3.364, 6.529, 22.042], [6.865, 6.528, 22.041], [8.612, 9.296, 23.802], [8.614, 5.416, 22.329], [8.652, 1.205, 20.342], [10.365, 6.53, 22.038], [1.613, 1.606, 23.852], [0.142, 9.278, 19.225], [1.565, 5.912, 16.222], [7.358, 3.298, 18.616], [6.798, 1.727, 19.816], [3.364, 8.002, 23.429], [5.113, 1.606, 23.853], [9.244, 10.282, 15.869], [7.22, 6.386, 18.279], [10.363, 1.279, 22.041], [2.191, 2.545, 19.409], [5.674, 7.255, 16.217], [5.114, 6.856, 23.854], [6.068, 2.661, 17.085], [6.863, 9.252, 21.845], [10.363, 4.003, 21.847], [8.529, 5.747, 20.31], [5.152, 6.293, 17.897], [7.346, 7.418, 20.02], [6.865, 8.001, 23.428], [3.374, 9.986, 18.098], [10.071, 5.354, 13.981], [5.11, 4.047, 23.802], [8.61, 4.048, 23.804], [8.528, 7.346, 15.506], [6.864, 1.279, 22.042], [10.259, 0.596, 18.424], [8.616, 6.856, 23.854], [5.114, 0.166, 22.329], [6.543, 0.841, 18.112], [10.098, 3.365, 18.644], [3.363, 4.002, 21.844], [3.657, 8.795, 19.618], [3.475, 4.214, 19.786], [1.612, 0.166, 22.326], [4.124, 1.959, 16.926], [5.113, 5.416, 22.329], [5.113, 9.296, 23.802], [8.612, 0.167, 22.329], [6.863, 4.001, 21.846], [5.012, 5.486, 20.13], [3.63, 1.294, 18.836], [1.612, 9.297, 23.8], [3.495, 7.434, 18.069], [8.693, 8.688, 19.394], [3.364, 9.251, 21.844], [10.364, 2.752, 23.43], [1.755, 6.366, 18.264], [1.613, 5.416, 22.329], [1.612, 6.856, 23.854], [5.553, 8.039, 19.354], [7.134, 2.153, 15.623], [6.288, 2.027, 13.432], [9.57, 2.09, 16.376], [1.678, 8.028, 19.623], [6.524, 4.738, 10.991], [7.481, 9.078, 16.907], [10.206, 6.231, 18.013], [7.924, 0.013, 10.512], [0.446, 8.708, 17.24], [4.212, 3.156, 13.513], [7.476, 4.784, 13.475], [3.186, 4.09, 15.57], [8.781, 4.713, 16.401], [3.176, 3.787, 11.902], [7.049, 5.839, 15.408], [1.676, 9.431, 12.122], [3.436, 10.323, 15.61]]}, "structure_after_r2SCAN": {"cell_angstrom": [10.5, 10.5, 29.0], "elements": "O O Si O O O O O O O Si O O O Si Si O O Si Si O O Si Si O O Si O Si Si O Si Si Si Si Si O Si Si O Si O Si O O O O O Si O O O O O O Si O O O O O O O Si O O Si O O O O O Hf O O Hf O O O O O Hf Hf Hf O Hf O O O O Hf O O O Hf O O Hf Hf O O O O O O O Hf O O O Hf Hf Hf O O O O O O O O Hf O O O Hf Hf Hf O Hf O Hf O O Hf O O O O Hf Hf Hf O O O Sr Sr O Sr Sr O O O O O Sr O In In O Sr", "tags": "01011101001011010000100101111100011100000000010100001111011111011111100021121221221111222221221111221121121221112112212122112112122221121122122111111111111111111", "positions_angstrom": [[8.918, 8.432, 8.325], [4.499, 8.24, 11.981], [9.775, 1.052, 7.091], [0.46, 8.659, 9.885], [10.139, 6.166, 9.43], [4.96, 10.295, 13.578], [4.837, 8.443, 7.923], [2.463, 7.24, 10.731], [6.283, 1.078, 8.539], [0.777, 1.049, 6.504], [8.257, 9.2, 11.529], [5.702, 6.305, 5.494], [0.858, 8.651, 14.374], [5.0, 6.642, 9.941], [7.134, 6.383, 6.367], [0.473, 9.638, 13.148], [3.78, 4.45, 5.239], [2.109, 9.531, 5.379], [1.842, 8.138, 6.22], [5.511, 2.351, 7.893], [9.519, 9.458, 12.485], [2.535, 3.349, 7.193], [4.111, 5.93, 5.89], [9.701, 4.69, 9.95], [6.579, 3.515, 7.67], [6.948, 9.021, 12.446], [0.39, 1.849, 9.714], [4.086, 5.64, 12.125], [1.9, 8.757, 10.606], [9.679, 7.727, 9.576], [4.159, 5.885, 7.514], [8.142, 3.76, 7.392], [2.794, 3.078, 8.762], [0.399, 9.288, 15.917], [3.969, 6.929, 11.222], [0.403, 1.997, 12.665], [8.94, 2.442, 6.792], [2.239, 0.499, 6.077], [9.228, 8.556, 6.734], [8.087, 7.658, 5.965], [5.133, 6.892, 8.357], [8.111, 5.044, 6.367], [3.501, 2.99, 5.928], [4.367, 2.756, 8.962], [4.866, 2.257, 6.419], [0.248, 1.283, 11.207], [2.849, 6.98, 5.571], [9.02, 4.813, 11.413], [3.508, 9.333, 8.252], [3.264, 0.193, 7.358], [6.653, 6.576, 7.909], [2.259, 8.384, 7.789], [8.575, 7.802, 10.757], [0.228, 3.46, 9.932], [0.514, 0.707, 13.649], [5.4, 9.551, 12.255], [0.204, 7.961, 6.277], [2.646, 4.256, 9.85], [6.88, 2.297, 10.845], [5.091, 2.047, 19.076], [5.46, 0.057, 10.948], [1.528, -0.085, 16.107], [8.663, 4.085, 8.903], [6.662, 0.878, 10.162], [3.071, 9.581, 9.796], [1.645, 2.973, 12.904], [9.136, 4.392, 13.031], [1.914, 1.771, 9.183], [9.513, 2.77, 13.064], [9.102, 10.183, 6.482], [2.8, 1.732, 5.146], [9.939, 0.973, 8.711], [10.504, 7.242, 23.13], [1.584, -0.61, 19.941], [5.046, -0.468, 19.908], [7.003, 1.995, 23.132], [1.94, 4.559, 19.828], [1.756, 3.288, 23.504], [3.504, 0.519, 21.742], [3.523, 4.232, 17.667], [10.502, 8.494, 21.546], [3.504, 1.993, 23.13], [0.264, 1.106, 19.494], [8.957, 4.159, 18.25], [5.762, 3.996, 16.283], [10.25, 5.897, 15.793], [8.754, 0.849, 23.556], [3.504, 5.77, 21.744], [7.005, 5.769, 21.744], [8.752, 8.538, 23.504], [8.754, 4.657, 22.031], [8.785, 0.493, 20.04], [10.505, 5.772, 21.74], [1.753, 0.847, 23.554], [0.23, 8.484, 19.022], [1.686, 5.27, 16.026], [7.524, 2.621, 18.374], [6.921, 1.031, 19.558], [3.504, 7.244, 23.131], [5.253, 0.847, 23.556], [9.406, 9.8, 15.668], [7.323, 5.654, 18.009], [10.503, 0.521, 21.744], [2.35, 1.753, 19.056], [5.69, 6.721, 16.082], [5.254, 6.097, 23.556], [6.235, 2.063, 16.84], [7.003, 8.493, 21.548], [10.503, 3.244, 21.55], [8.662, 5.027, 20.029], [5.228, 5.606, 17.709], [7.442, 6.669, 19.758], [7.005, 7.242, 23.131], [3.617, 9.248, 17.782], [10.207, 5.243, 13.818], [5.25, 3.288, 23.505], [8.75, 3.289, 23.506], [8.59, 6.925, 15.439], [7.004, 0.52, 21.744], [10.351, -0.234, 18.16], [8.756, 6.097, 23.556], [5.254, -0.593, 22.031], [6.622, 0.201, 17.824], [10.26, 2.628, 18.323], [3.503, 3.244, 21.546], [3.769, 8.116, 19.364], [3.594, 3.425, 19.506], [1.752, -0.592, 22.029], [4.319, 1.314, 16.54], [5.253, 4.658, 22.032], [5.253, 8.538, 23.504], [8.752, -0.592, 22.031], [7.003, 3.242, 21.548], [5.132, 4.718, 19.841], [3.827, 0.596, 18.387], [1.752, 8.538, 23.502], [3.58, 6.73, 17.849], [8.77, 7.968, 19.158], [3.504, 8.492, 21.547], [10.504, 1.993, 23.132], [1.904, 5.613, 18.074], [1.753, 4.658, 22.032], [1.752, 6.097, 23.556], [5.624, 7.287, 19.186], [7.406, 1.645, 15.426], [6.512, 1.764, 13.288], [9.788, 1.604, 16.014], [1.802, 7.3, 19.376], [6.306, 4.566, 11.357], [7.602, 8.657, 16.751], [10.358, 5.642, 17.909], [7.956, -0.114, 10.447], [0.471, 7.952, 16.9], [4.669, 3.184, 12.966], [7.568, 4.491, 13.477], [3.382, 3.575, 15.246], [8.997, 4.256, 16.174], [3.16, 3.762, 11.768], [7.188, 5.393, 15.399], [1.667, 9.433, 12.049], [3.547, 9.402, 15.346]]}, "run_times": ["melt and quench of 2 cells with the learned potential PET-MAD, 64 runs (161 atoms): 3,834 to 8,552 s each on 4 vCPUs (AMD EPYC).", "r²SCAN relaxation, 128 runs (161 atoms): 103 to 1,333 s each on 16 vCPUs (AMD EPYC, Intel Xeon).", "HSE06 single point, 4 runs (161 atoms): 414 to 574 s each on 16 vCPUs (AMD EPYC)."]}